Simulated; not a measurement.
{"formula": "BaOs4Sb12", "space_group": "Im-3", "property": "plasma frequency and Fermi velocity", "method": {"name": "r²SCAN", "program": "The DFT code and BoltzTraP2 26.3.1", "known_error": "In our tests on 28 metals, its plasma frequencies missed the measured ones by 13% in the median and were mostly too high, most of all in the magnets Fe and FeSn, at 1.7 and 2.6 times the measured."}, "notes": ["BoltzTraP2 interpolated the bands from 533 irreducible k-points. The sums over the Fermi surface are at 300 K, without spin–orbit coupling. The plasma frequency is Drude's, unscreened. All electrons are taken to have one mean free path λ, which isn't calculated. Correlations that make electrons heavier are left out."], "structure": {"cell": {"a": 9.402}, "sites": [["Ba", "2a", 0, 0, 0], ["Os", "8c", 0.25, 0.25, 0.25], ["Sb", "24g", 0, 0.1586, 0.3433]], "relaxed_in": "r²SCAN", "starting_structure": "a calculated one from the Materials Project"}, "values": {"plasma_frequency_eV": 1.91, "rms_fermi_velocity_1e5_m_per_s": 2.22, "resistivity_times_mean_free_path_1e-16_ohm_m2": 35.7}, "ground_state": {"method": "r²SCAN", "program": "dft", "energy_above_hull_meV_per_atom": 0, "magnetic_order": "none"}, "notes_on_the_results": {"notes": ["On their own k-mesh, these sums have 0.69 states per eV and atom at the Fermi level.", "The remaining notes are on the crystal's structure and ground state.", "The ground state's Fermi level lies about 0.8 eV below a gap of about 0.8 eV, with 2 holes between them for every 17 atoms."]}, "run_times": {"this_property": ["r²SCAN single point with band energies, 9 runs (17 atoms, 5×5×5 k-mesh): from 9 s (bands at 18 k-points) to 63 s (bands at 533 k-points) on 16 vCPUs (AMD EPYC), summing to 5.4 min.", "BoltzTraP2, band interpolation and Boltzmann transport, 5 runs (17 atoms): from 3 s (8 bands, 18 irreducible k-points) to 9 s (9 bands, 533 irreducible k-points) on 4 vCPUs (AMD EPYC), summing to 23 s.", "Together these used 88 vCPU-minutes."]}}